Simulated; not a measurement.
{"formula": "Cd3SeS2", "space_group": "Fdd2", "property": "orbital make-up of the electronic states", "method": {"name": "r²SCAN+rVV10, with Löwdin's projections of the states", "program": "our DFT code", "known_error": "In our tests on 61 crystals, our DFT code and VASP agreed within 0.05 eV on a centre and 1 point on a share nine times in ten, but another choice of orbitals often changes a share by 10 to 60% of itself, and typically moves a centre by 0.1 eV, or by 0.3 for an early metal's d and 0.7 for a metal's p."}, "notes": ["Our DFT code projects the states on free atoms' orbitals, made orthogonal by Löwdin's method, and our own script averages over energy, so counts and shares are approximate.", "A shell's centre is the mean energy of the middle 80% of its filled states, over all its element's atoms, and its marks are the means around their 10% and 90% points. Its count includes its share of the bonds, so a formally empty shell has one too.", "In our tests against measurement (in arXiv:1505.05245 and arXiv:2007.11150), r²SCAN put the d states of Zn and Cd 1.6 to 3.2 eV too high.", "Energies are from the valence-band top, and states are counted down to −17 eV. A shell may have gaps between its marks, so its centre is a mean and needn't be a level. Weight in a distant band can pull a mark far out, and the centre too.", "The shares of the highest filled and the lowest empty state are means over any states that are degenerate with them. Those within 0.3 eV can differ, since a flatter band nearby can outweigh that state.", "These states are calculated without spin–orbit coupling, which would split Se 4p.", "The remaining notes are on the crystal's structure and ground state.", "The gap in r²SCAN+rVV10 is typically 20 to 30% too narrow, by our tests."], "caution": "Some of these results are doubtful; see the notes after them.", "structure": {"cell": {"a": 8.391, "b": 25.18, "c": 11.857}, "sites": [["Cd", "16b", 0.0003, 0.2462, 0], ["Cd", "16b", 0.007, 0.0815, 0.5045], ["Cd", "16b", 0.0073, 0.4174, 0.5066], ["Se", "16b", 0.0007, 0.3317, 0.1283], ["S", "8a", 0, 0, 0.1292], ["S", "8a", 0, 0, 0.6293], ["S", "16b", 0.0004, 0.1656, 0.1284]], "relaxed_in": "r²SCAN+rVV10", "starting_structure": "a calculated one from the Alexandria database"}, "values": {"filled_shells": {"Cd 4d": {"electrons_per_atom": 10.0, "centre_eV": -7.68, "lower_mark_eV": -7.9, "upper_mark_eV": -7.1}, "Se 4p": {"electrons_per_atom": 5.2, "centre_eV": -1.79, "lower_mark_eV": -4.6, "upper_mark_eV": -0.5}, "S 3p": {"electrons_per_atom": 5.2, "centre_eV": -2.17, "lower_mark_eV": -4.9, "upper_mark_eV": -0.7}}, "shares_within_0.3_eV_of_the_valence_band_top_percent": {"S 3p": 50, "Se 4p": 41, "Cd 4d": 7, "the rest": 2}, "shares_within_0.3_eV_of_the_conduction_band_bottom_percent": {"S 3p": 6, "Se 4p": 3, "the rest": 90}, "shares_of_the_highest_filled_state_percent": {"S 3p": 51, "Se 4p": 41, "Cd 4d": 7, "the rest": 1}, "shares_of_the_lowest_empty_state_percent": {"the rest": 100}}, "ground_state": {"method": "r²SCAN+rVV10", "program": "our DFT code", "energy_above_hull_meV_per_atom": 5, "magnetic_order": "none"}, "notes_on_the_results": {"notes": ["The rest of the states lies in shells that aren't named, such as most elements' outer s, or in no orbital, as between the atoms. At the conduction-band bottom it is so large that the named shells are a poor description. Most metals' empty p shells aren't projected on, so their neighbours' counts and shares take in part of that weight."]}, "run_times": {"this_property": ["Our DFT code, r²SCAN+rVV10 single point with density of states (24 atoms, 4×4×4 k-mesh, 9×9×9 k-mesh for the density of states): 3.1 min on 16 vCPUs (AMD EPYC)."]}}